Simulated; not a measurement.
{"formula": "Ba3CaS4", "space_group": "Cmmm", "property": "electric field gradients and quadrupole couplings", "method": {"name": "r²SCAN+rVV10", "program": "dft", "known_error": "In our tests on 74 crystals, 83 quadrupole couplings of various elements lay typically 10% from the measured ones, and within 25% four times in five, though small ones can be far off."}, "notes": ["The gradients are for atoms at rest. Vzz is the tensor's principal value of largest size. A coupling is the size of eQVzz/h, for the isotope's tabulated quadrupole moment Q (Stone, IAEA, INDC(NDS)-0833, 2021). A site's number counts its element's sites in the structure's order.", "The remaining notes are on the crystal's structure and ground state.", "The gap in r²SCAN+rVV10 is typically 20 to 30% too narrow, by our tests."], "caution": "Some of these results are doubtful; see the notes after them.", "structure": {"cell": {"a": 8.818, "b": 12.45, "c": 4.403}, "sites": [["Ba", "2a", 0, 0, 0], ["Ba", "4f", 0.25, 0.25, 0.5], ["Ca", "2b", 0.5, 0, 0], ["S", "4h", 0.2669, 0, 0.5], ["S", "4i", 0, 0.2598, 0]], "relaxed_in": "r²SCAN+rVV10", "starting_structure": "a calculated one from the Alexandria database"}, "values": {"sites": {"Ba1": {"Vzz_1e21_V_per_m2": -2.32, "asymmetry": 0.59, "isotope": "137Ba", "quadrupole_coupling_size_MHz": 13.2, "highest_NQR_line_MHz": 6.99}, "Ba2": {"Vzz_1e21_V_per_m2": -3.66, "asymmetry": 0.97, "isotope": "137Ba", "quadrupole_coupling_size_MHz": 20.9, "highest_NQR_line_MHz": 12.0}, "Ca": {"Vzz_1e21_V_per_m2": 0.47, "asymmetry": 0.08, "isotope": "43Ca", "quadrupole_coupling_size_MHz": 0.459, "highest_NQR_line_MHz": 0.098}, "S1": {"Vzz_1e21_V_per_m2": -2.7, "asymmetry": 0.14, "Vzz_axis": "along b (towards a neighbouring Ba)", "isotope": "33S", "quadrupole_coupling_size_MHz": 4.53, "highest_NQR_line_MHz": 2.27}, "S2": {"Vzz_1e21_V_per_m2": 2.63, "asymmetry": 0.02, "Vzz_axis": "along b (along its bonds to Ba and Ca)", "isotope": "33S", "quadrupole_coupling_size_MHz": 4.42, "highest_NQR_line_MHz": 2.21}}}, "ground_state": {"method": "r²SCAN+rVV10", "program": "dft", "energy_above_hull_meV_per_atom": 56, "magnetic_order": "none"}, "notes_on_the_results": {"notes": ["By Löwdin's projections, S1's p orbital along the axis of Vzz holds 1.64 electrons, and the two across it 1.63 each on average; S2's p orbital along the axis of Vzz holds 1.61 electrons, and the two across it 1.62 each on average. These counts move charge from anions to cations, so they compare only between sites with like neighbours, and to about 0.03 electron. In our tests an imbalance of under 0.2 electron followed the gradient poorly.", "Where the asymmetry is near 1, Vzz's sign and axis say little."]}, "run_times": {"this_property": ["r²SCAN+rVV10 single point with electric field gradients (8 atoms, 144 k-points): 12 s on 4 vCPUs (AMD EPYC).", "r²SCAN+rVV10 single point (8 atoms, 144 k-points): 15 s on 4 vCPUs (AMD EPYC).", "Together these used 1.8 vCPU-minutes."]}}